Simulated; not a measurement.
{"formula": "Ag3In3SnS8", "space_group": "R-3m", "property": "band gap under pressure", "method": {"name": "r²SCAN, from cells of slightly less and more volume with the shape and atoms relaxed, at 0 K", "program": "dft", "known_error": "In our tests of r²SCAN on nine mostly stiff crystals without moments, the gap's dE/d ln V was on average 1.0 eV from the measured one and its dE/dP 7 meV per GPa, though a soft crystal's error per GPa can be many times that."}, "notes": ["The slopes leave out spin–orbit coupling, which can change them.", "The remaining notes are on the crystal's structure and ground state.", "r²SCAN puts Cu's and Ag's filled d levels too high, so such a compound's gap is typically 0.6 to 1.1 eV too narrow, and can close."], "structure": {"cell": {"a": 7.538, "c": 19.303}, "sites": [["Ag", "9d", 0.5, 0, 0.5], ["In", "9e", 0.5, 0, 0], ["Sn", "3a", 0, 0, 0], ["S", "6c", 0, 0, 0.2581], ["S", "18h", 0.1612, 0.8388, 0.077]], "relaxed_in": "r²SCAN", "starting_structure": "a calculated one from the Alexandria database"}, "values": {"gap_slope_with_pressure_meV_per_GPa": -25.3, "gap_slope_with_log_volume_eV": 1.64, "least_direct_gap_slope_with_log_volume_eV": 1.64, "hydrostatic_bulk_modulus_GPa": 64.7}, "ground_state": {"method": "r²SCAN", "program": "dft", "energy_above_hull_meV_per_atom": 35, "band_gap_eV": 0.46, "band_gap_with_spin_orbit_eV": 0.45, "magnetic_order": "none"}, "notes_on_the_results": {"notes": ["With 2% less and more volume (steps of 0.02 in ln V), and the shape and atoms relaxed, the pressure changes by +1.36 and −1.23 GPa, which is a bulk modulus of 64.7 GPa. Each 1% of volume changes a by 0.27% and c by 0.47%.", "The r²SCAN gap changes by −30 meV when squeezed and by +35 meV when stretched, so dE/d ln V is 1.64 eV and dE/dP is −25.3 meV per GPa.", "The gap stays direct, so the least direct gap has nearly the same slope."]}, "run_times": {"this_property": ["r²SCAN relaxation in a fixed cell, 5 runs (15 atoms, 5×5×5 k-mesh): from 7 s (1 step) to 12 s (4 steps) on 16 vCPUs (AMD EPYC), summing to 51 s.", "r²SCAN single point with band energies, 3 runs (15 atoms, bands at 13 k-points): from 15 s (4×4×4 k-mesh) to 16 s (108 k-points) on 4 vCPUs (AMD EPYC), summing to 46 s.", "Together these used 17 vCPU-minutes."]}}